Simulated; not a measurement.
{"material": "amorphous SiO₂/largely crystalline HfO₂ with an oxide layer of 50% Dy and 50% Y", "family": "dipole layers between amorphous silica and largely crystalline hafnia", "design": {"dopant": "Dy", "codopant": "Y", "share": 50}, "added_cations_1e14_per_cm2": {"Dy": 3.63, "Y": 3.63}, "method": "Learned potentials made this structure. NEP89 quenched the two films, and PET-MAD relaxed them, and then, with every mass set to 25 u, melted the middle of the stack at 5000 K, held it at 3200 K for 4.5 ps, cooled it to 1400 K in 9 ps and then to 100 K, and relaxed it. r²SCAN in our DFT code at 500 eV (PAW, Γ point, dipole correction) then relaxed it for up to 12 steps, towards 0.12 eV/Å. Atoms tagged 0 stayed where the potentials put them, and those tagged 2 moved as one body. The undoped stacks' and crystalline oxides' values were calculated beforehand in our DFT code, with the same PAW files. A threshold shift is the vacuum step of a blank, which is the same stack with a layer of HfO₂, less this stack's. The learned potential is poor for open 4f shells, so it melted Y in place of Dy, and only the DFT relaxation tells the two apart. There Dy is trivalent, with its 4f electrons held in the core, so their levels are left out of the gap.", "check_against_measurements": "This method missed its check: for six elements, differences between mean shifts were 0.32 V off, where 0.25 was allowed and predicting no change gives 0.44. That supports a large change's direction, and not its size. The other quantities are unchecked. Measured with Dy alone, in other stacks: about −0.25 V from a 1 nm cap, of which an unknown share reached the interface (Van Elshocht et al., Journal of Vacuum Science and Technology B 27, 209, 2009). Measured with Y alone, in other stacks: −0.14 V for 0.1 nm of its oxide, and −0.22 V for 0.7 nm (Zheng et al., IEEE Transactions on Electron Devices, 2022).", "limits": "There is no silicon channel, gate metal or fixed charge, and the layer was put at the interface by hand. The potentials have no explicit long-range electrostatics. PET-MAD's energies favour large dipoles more than r²SCAN's do, so it probably exaggerates differences between layers. The slab's free faces can set its gap. The melt's height is fixed by an assumed volume for each oxide, which the added thickness mostly repeats.", "note": "This is one small glass. Its step scatters from glass to glass by 0.6 to 1.2 V, depending on the layer, so only the mean of many is a prediction. A state's shares are as our DFT code divides it among the atoms, and another division would give other shares.", "caution": "Some of these results are doubtful; see the notes after them.", "zero_of_the_shifts": "The blank only adds HfO₂ to HfO₂, which should shift nothing, yet its vacuum step lies 0.26 ± 0.05 V from that of the stack with no layer, for an unknown cause. So the zero of these shifts is unsure by about that much, and those from the blank were mostly more negative than the measured ones.", "threshold_shift_of_all_cells_V": {"mean": -0.301, "standard_error": 0.07, "cells": 128, "mean_from_the_stack_with_no_layer": -0.036}, "r2SCAN": {"vacuum_step_hafnia_less_silica_eV": -0.764, "slab_gap_eV": 4.234, "highest_filled_state_shares": {"Si": 0.0, "O": 0.95, "Hf": 0.05, "Y": 0.0, "Dy": 0.0}, "lowest_empty_state_shares": {"Si": 0.04, "O": 0.59, "Hf": 0.12, "Y": 0.12, "Dy": 0.12}, "threshold_shift_V": -0.655, "largest_force_left_eV_per_angstrom": 0.108, "dopants": {"Dy": {"effective_coordination_number": 5.27, "oxygen_bond_angstrom": 2.313, "share_of_its_oxygens_on_Si": 0.68, "share_of_its_oxygens_on_Hf": 0.37}, "Y": {"effective_coordination_number": 5.66, "oxygen_bond_angstrom": 2.291, "share_of_its_oxygens_on_Si": 0.61, "share_of_its_oxygens_on_Hf": 0.43}}, "Si_O_Si_bridges": 39, "oxygens_on_one_Si": 18, "O_O_bonds": 0}, "structure_from_the_learned_potentials": {"cell_angstrom": [10.5, 10.5, 29.0], "elements": "Si O O Si Si Si Si O O Si Si O Si O O O O O O Si O O Si O O O O Si O Si O Si O O O O O O Si O O O Si O Si O Si Si O Si O Si Si O O Si O O O O O O O Si O Si O O O O O O O O O Hf Hf Hf O O O Hf O Hf O Hf O Hf Hf Hf O O O Hf O O Hf Hf O O Hf Hf O O O Hf O O Hf O O Hf O O O O O Hf Hf O O Hf O O Hf O O Hf Hf O O O O O O O O O O O Hf O O O O O Y Dy Y Y O O O O Dy O O O O O Dy Dy Y O", "tags": "00011000001101010111011001100101111101110100111110001101111001001010101012121222221222212211211211212121112211121121212211221222211121121121112211111111111111111111", "positions_angstrom": [[0.76, 0.581, 5.915], [4.452, 4.374, 8.081], [8.65, 3.185, 6.804], [3.686, 3.859, 11.991], [9.258, 4.094, 10.593], [4.683, 7.5, 6.614], [5.706, 1.906, 6.008], [0.191, 9.733, 6.622], [2.17, 0.05, 5.263], [8.631, 1.666, 6.215], [7.567, 6.814, 10.756], [4.045, 7.545, 10.769], [9.533, 9.768, 7.764], [1.381, 0.45, 13.859], [4.379, 6.017, 6.002], [0.03, 3.742, 11.473], [1.183, 1.844, 6.84], [1.579, 0.507, 10.652], [6.673, 6.683, 12.109], [5.531, 10.358, 11.105], [5.341, 3.475, 5.743], [5.486, 10.054, 9.483], [7.63, 1.626, 11.868], [3.704, 10.429, 7.518], [3.813, 7.754, 7.97], [2.7, 6.794, 14.096], [8.654, 0.344, 11.65], [9.352, 4.511, 7.408], [2.787, 3.875, 6.104], [1.629, 5.694, 13.488], [4.206, 8.718, 5.624], [0.422, 0.782, 15.146], [10.218, 9.91, 9.215], [8.646, 5.576, 11.084], [7.283, 1.644, 13.457], [9.674, 6.953, 15.278], [7.197, 1.58, 5.465], [6.182, 9.38, 12.189], [3.214, 4.445, 9.123], [2.436, 4.838, 12.344], [8.646, 0.603, 7.458], [4.036, 4.117, 10.47], [1.56, 3.396, 7.052], [2.054, 3.38, 8.597], [3.147, 7.44, 9.44], [2.895, 2.358, 11.958], [8.988, 9.263, 11.861], [3.045, 1.08, 10.934], [1.892, 8.492, 9.666], [7.62, 7.162, 7.763], [9.89, 1.242, 5.222], [4.726, 0.668, 8.548], [8.743, 6.854, 16.599], [3.967, 10.455, 11.647], [8.622, 8.436, 7.76], [0.884, 9.581, 10.268], [7.051, 6.711, 9.236], [3.805, 1.518, 9.587], [4.854, 3.88, 13.034], [9.582, 4.357, 9.004], [0.354, 4.46, 6.773], [0.139, 9.133, 11.666], [4.675, 0.869, 5.288], [4.265, 4.461, 6.457], [8.17, 2.944, 11.064], [3.661, 10.243, 5.892], [2.549, 5.919, 9.26], [8.454, 5.859, 7.179], [8.374, 8.23, 10.775], [5.608, 1.663, 7.625], [8.724, 8.67, 13.346], [6.298, 7.531, 6.876], [2.267, 0.06, 18.446], [6.654, 1.612, 23.776], [7.744, 8.848, 19.472], [5.216, 1.611, 22.25], [6.342, 1.397, 17.598], [10.472, 5.106, 22.246], [6.329, 10.36, 21.963], [9.099, 5.105, 23.714], [3.803, 6.866, 21.771], [10.466, 1.61, 22.247], [0.045, 3.381, 17.529], [5.214, 8.612, 22.256], [3.801, 10.364, 21.768], [7.802, 10.359, 23.348], [9.061, 3.351, 21.763], [3.801, 10.144, 19.682], [7.804, 6.858, 23.348], [7.805, 3.356, 23.346], [1.512, 1.177, 16.296], [5.114, 5.205, 20.115], [3.843, 8.616, 23.728], [3.645, 6.704, 19.621], [4.895, 10.204, 17.93], [9.055, 6.861, 21.763], [6.392, 8.559, 18.017], [8.993, 10.471, 19.674], [1.402, 8.611, 23.775], [3.751, 5.038, 18.018], [2.552, 6.861, 23.352], [9.156, 3.611, 15.974], [6.338, 3.359, 21.955], [10.407, 1.465, 20.072], [10.222, 10.299, 18.066], [3.99, 3.501, 19.628], [1.088, 3.358, 21.955], [6.66, 5.107, 23.776], [0.859, 1.558, 18.271], [5.608, 3.269, 18.229], [9.948, 10.04, 15.356], [2.554, 3.358, 23.349], [7.107, 6.529, 18.798], [5.028, 8.536, 20.064], [1.081, 6.86, 21.962], [7.105, 10.128, 16.807], [1.079, 10.362, 21.962], [8.83, 7.032, 19.698], [2.55, 10.362, 23.352], [9.095, 8.61, 23.718], [8.442, 5.276, 16.93], [1.029, 8.655, 18.196], [3.845, 1.611, 23.724], [3.81, 3.357, 21.767], [5.847, 5.235, 17.75], [6.33, 6.861, 21.964], [1.408, 5.108, 23.775], [10.466, 8.611, 22.248], [5.221, 5.108, 22.251], [10.122, 5.388, 19.925], [9.66, 7.464, 17.826], [2.453, 5.143, 20.199], [9.051, 10.361, 21.761], [2.194, 2.927, 18.916], [4.597, 1.546, 20.04], [6.655, 8.61, 23.778], [10.101, 2.16, 14.781], [2.493, 8.399, 19.59], [1.402, 1.614, 23.777], [8.196, 4.359, 14.336], [1.104, 4.796, 18.777], [4.842, 9.046, 14.714], [3.848, 5.109, 23.72], [9.095, 1.605, 23.721], [4.76, 7.254, 17.763], [7.326, 7.616, 16.381], [0.924, 2.761, 13.083], [4.775, 7.758, 12.756], [8.697, 6.215, 13.399], [6.126, 3.297, 14.662], [1.672, 6.527, 17.912], [6.222, 1.318, 11.125], [5.248, 1.352, 15.641], [7.593, 2.562, 16.416], [0.52, 8.518, 14.28], [0.374, 6.57, 12.967], [2.008, 8.627, 16.306], [1.13, 4.505, 14.482], [5.367, 5.152, 15.838], [10.261, 8.569, 20.084], [3.536, 10.391, 16.026], [6.846, 10.104, 14.66], [3.293, 6.502, 16.29], [7.544, 1.139, 19.11]]}, "structure_after_r2SCAN": {"cell_angstrom": [10.5, 10.5, 29.0], "elements": "Si O O Si Si Si Si O O Si Si O Si O O O O O O Si O O Si O O O O Si O Si O Si O O O O O O Si O O O Si O Si O Si Si O Si O Si Si O O Si O O O O O O O Si O Si O O O O O O O O O Hf Hf Hf O O O Hf O Hf O Hf O Hf Hf Hf O O O Hf O O Hf Hf O O Hf Hf O O O Hf O O Hf O O Hf O O O O O Hf Hf O O Hf O O Hf O O Hf Hf O O O O O O O O O O O Hf O O O O O Y Dy Y Y O O O O Dy O O O O O Dy Dy Y O", "tags": "00011000001101010111011001100101111101110100111110001101111001001010101012121222221222212211211211212121112211121121212211221222211121121121112211111111111111111111", "positions_angstrom": [[0.76, 0.581, 5.915], [4.452, 4.374, 8.081], [8.65, 3.185, 6.804], [3.842, 3.816, 12.026], [9.318, 4.103, 10.578], [4.683, 7.5, 6.614], [5.706, 1.906, 6.008], [0.191, 9.733, 6.622], [2.17, 0.05, 5.263], [8.631, 1.666, 6.215], [7.676, 6.812, 10.73], [4.106, 7.516, 10.768], [9.533, 9.768, 7.764], [1.413, 0.59, 13.583], [4.379, 6.017, 6.002], [0.133, 3.762, 11.387], [1.183, 1.844, 6.84], [1.67, 0.536, 10.592], [6.822, 6.706, 12.098], [5.626, 10.382, 11.051], [5.341, 3.475, 5.743], [5.556, 10.084, 9.437], [7.713, 1.649, 11.821], [3.704, 10.429, 7.518], [3.813, 7.754, 7.97], [2.866, 6.86, 14.043], [8.699, 0.375, 11.451], [9.352, 4.511, 7.408], [2.787, 3.875, 6.104], [1.738, 5.795, 13.486], [4.206, 8.718, 5.624], [0.653, 0.914, 15.005], [10.268, 9.924, 9.185], [8.756, 5.593, 11.05], [7.527, 1.658, 13.425], [10.115, 7.234, 15.041], [7.197, 1.58, 5.465], [6.351, 9.357, 12.014], [3.208, 4.452, 9.126], [2.57, 4.677, 12.595], [8.646, 0.603, 7.458], [4.005, 4.162, 10.49], [1.56, 3.396, 7.052], [2.054, 3.38, 8.597], [3.185, 7.431, 9.454], [3.056, 2.323, 11.993], [9.066, 9.334, 11.768], [3.131, 1.062, 10.956], [1.956, 8.507, 9.666], [7.62, 7.162, 7.763], [9.89, 1.242, 5.222], [4.726, 0.668, 8.548], [9.208, 7.266, 16.374], [4.062, 10.41, 11.62], [8.622, 8.436, 7.76], [0.959, 9.623, 10.218], [7.078, 6.728, 9.244], [3.865, 1.536, 9.604], [5.087, 3.867, 12.957], [9.582, 4.357, 9.004], [0.354, 4.46, 6.773], [0.225, 9.223, 11.63], [4.675, 0.869, 5.288], [4.265, 4.461, 6.457], [8.217, 2.977, 11.02], [3.661, 10.243, 5.892], [2.547, 5.927, 9.256], [8.454, 5.859, 7.179], [8.553, 8.182, 10.749], [5.608, 1.663, 7.625], [8.826, 8.829, 13.283], [6.298, 7.531, 6.876], [2.85, 0.508, 18.077], [7.323, 2.077, 23.484], [8.381, 9.293, 19.332], [5.885, 2.076, 21.958], [6.765, 1.854, 17.526], [11.14, 5.572, 21.954], [6.997, 10.825, 21.671], [9.768, 5.57, 23.422], [4.471, 7.332, 21.479], [11.135, 2.076, 21.955], [0.56, 3.833, 17.276], [5.882, 9.078, 21.964], [4.469, 10.829, 21.476], [8.47, 10.825, 23.056], [9.729, 3.816, 21.471], [4.331, 10.582, 19.42], [8.473, 7.324, 23.056], [8.473, 3.821, 23.054], [1.891, 1.458, 15.938], [5.708, 5.69, 19.822], [4.512, 9.081, 23.436], [4.205, 7.128, 19.358], [5.405, 10.529, 17.719], [9.723, 7.326, 21.472], [6.948, 9.014, 17.957], [9.56, 10.964, 19.401], [2.071, 9.076, 23.483], [4.279, 5.498, 17.738], [3.22, 7.326, 23.061], [9.606, 3.981, 15.757], [7.006, 3.824, 21.663], [11.048, 1.911, 19.775], [10.765, 10.766, 17.786], [4.574, 3.981, 19.32], [1.756, 3.824, 21.663], [7.328, 5.572, 23.484], [1.419, 2.028, 17.957], [6.185, 3.81, 17.985], [10.249, 10.118, 15.251], [3.222, 3.824, 23.057], [7.734, 7.022, 18.543], [5.654, 9.029, 19.81], [1.749, 7.326, 21.67], [7.634, 10.583, 16.758], [1.747, 10.827, 21.67], [9.462, 7.474, 19.446], [3.218, 10.827, 23.06], [9.764, 9.076, 23.427], [8.761, 5.698, 16.641], [1.57, 9.092, 17.937], [4.513, 2.076, 23.432], [4.478, 3.822, 21.475], [6.463, 5.734, 17.447], [6.998, 7.327, 21.673], [2.076, 5.573, 23.483], [11.134, 9.077, 21.956], [5.889, 5.573, 21.96], [10.77, 5.842, 19.636], [10.211, 7.845, 17.541], [3.037, 5.554, 19.934], [9.719, 10.827, 21.469], [2.798, 3.357, 18.562], [5.221, 1.991, 19.617], [7.324, 9.075, 23.486], [10.278, 2.274, 14.741], [3.098, 8.876, 19.306], [2.071, 2.079, 23.485], [8.524, 4.536, 14.114], [1.728, 5.242, 18.463], [5.194, 9.095, 14.742], [4.517, 5.575, 23.428], [9.763, 2.071, 23.429], [5.386, 7.66, 17.601], [7.851, 8.137, 16.126], [1.048, 2.877, 13.012], [5.019, 7.806, 12.701], [9.018, 6.398, 13.277], [6.515, 3.509, 14.563], [2.278, 7.021, 17.696], [6.254, 1.365, 11.154], [5.538, 1.834, 15.706], [8.027, 2.954, 16.297], [0.922, 8.752, 14.034], [0.672, 6.733, 12.722], [2.436, 9.027, 16.01], [0.928, 4.729, 14.432], [5.872, 5.66, 15.552], [10.908, 9.006, 19.78], [3.982, 10.768, 15.936], [7.425, 10.04, 14.71], [3.928, 7.087, 16.036], [8.081, 1.626, 18.983]]}, "notes_on_the_results": {"known_limit": "Where our DFT code holds a lanthanide's 4f shell in the core, it uses pslibrary's PAW files with an added f projector. That projector was set by agreement with VASP, so a repeat in VASP isn't wholly independent. "}, "run_times": ["melt and quench of 2 cells with the learned potential PET-MAD, 64 runs (164 atoms): 2,441 to 5,552 s each on 4 vCPUs (AMD EPYC, Intel Xeon).", "r²SCAN relaxation in our DFT code, 128 runs (164 atoms): 108 to 2,228 s each on 16 vCPUs (AMD EPYC, Intel Xeon).", "HSE06 single point in our DFT code, 4 runs (164 atoms): 458 to 1,429 s each on 16 vCPUs (AMD EPYC, Intel Xeon)."]}